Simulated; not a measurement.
{"what": "The passage of one S atom through graphene with a trivacancy.", "series": ["Non-metal atoms through graphene with a trivacancy (the atom changes)", "S atoms through openings in graphene (the opening changes)"], "method": "Plane-wave PAW DFT in VASP 6.6.1, with Gaussian smearing of 0.05 eV, and a correction of the energy for the cell's dipole. Structures, and every value that names no other method, are from r²SCAN+rVV10 on a shifted 2×2 k-mesh, at its own lattice constant. Structures, paths and vibrations are on quicker settings (450 eV, coarser grids and softer datasets), and the values under energies are single points at 500 eV. At each minimum and top the next lower total moment was tried too. So was the next higher, if the free guest and the empty sheet have that much, if moments were opposed, or if the gap for turning a spin was under 1.2 eV. Where a low-lying state had two or more unpaired electrons on separate atoms, one start with those opposed was tried as well. The values of HSE06+D3(BJ), rev-vdW-DF2, RPBE+D3(0) are single points at those structures, from r²SCAN+rVV10's lowest spin state and any of another total within 0.4 eV, and not their own minima or saddles. D3 is added by the library dftd3, with no three-body term. Each value under energies includes the change that r²SCAN+rVV10 gave on a shifted 4×4 k-mesh. The periodic cell is neutral, with one guest, and the sheet free-standing, with no substrate or field. Spin is collinear, with no spin–orbit coupling. Energies are static, with no zero-point or thermal terms, except where they say so.", "search": "The learned potential PET-MAD-S 1.6 proposed the structures: it dropped the atom on up to ten spots of each face (or of one, where they're alike) and put it at 16 random places in the sheet, all within 2.9 Å of the defect's middle, and relaxed 1 way through, of which 1 had its minima relaxed in DFT. The minima and tops given here were then relaxed in r²SCAN+rVV10, with every atom free and the cell fixed, by our own optimiser. A hop's images were roughly relaxed across it, each with a spring to its proposed place, and its saddle was then converged with no spring. A saddle's order was tested only in the guest's own vibrations. The atom was also dropped into the widest channel in r²SCAN+rVV10 itself, and straight over the potential's best landing if that lay within the sheet and no other drop had reached it. The path is the lowest over all those hops, which may be joined through copies by symmetry. Hops that looked far lower than the highest weren't climbed. No path was tried on which the atom stays behind in place of one of the sheet's, or carries one away, so a lower route may exist.", "lab_check": "This kind missed its only measured barrier: r²SCAN+rVV10 gives 4.2 eV for H through flat graphene, four times the 1.0 eV that one lab infers for it (Sun et al., arXiv:1912.09220), perhaps of another process. H's binding to graphene is within 3% of a value inferred from its lifetime on graphite, and Si's bond in graphene's vacancy within 4% of its imaged length. Six of seven observed sites or moments are right. The exception is H on h-BN, which is seen on B in a thin film, and here rests unbonded. Nothing is checked for the chalcogenides, or for a barrier at a defect.", "known_errors": "The search can miss a lower path or minimum. Two random cases that were searched again, harder and from another seed, gave the same within 1 meV, which is too few to say how often. The cell's size is still untested for atoms. The other functionals are at the main one's lattice constant, so part of their spread is strain. In graphene and h-BN, RPBE gains about 0.8 eV for each Å by which the sheet's bonds lengthen in all, which can be most of a low barrier, and rev-vdW-DF2 a third of that. ", "definitions": "A minimum counts if the guest has pulled none of the sheet's atoms from its place and lies within 3.7 Å of the defect's axis, or else only where no other was found. A landing is the lowest such one that an atom dropped from that side relaxed into, which can lie within the sheet, or any lower one on the paths at over 0.5 Å from the middle on that side, if the way from there has the same top. A barrier is the path's top over that landing, so it leaves out the energy to get away again afterwards. The binding energy is the free atom's and the empty sheet's, less that of the deepest minimum that counts, which needn't lie on the path. A height is over the sheet's middle plane, as that lies about the atom. ", "empty_sheet": {"cell": "C69", "lattice_constant_A": 2.456, "faces_are_alike": true, "widest_straight_channel_radius_to_the_nuclei_A": 1.9, "buckling_A": 0.0, "cell_moment_muB": {"r²SCAN+rVV10": 1.0, "HSE06+D3(BJ)": 1.0, "rev-vdW-DF2": 1.0, "RPBE+D3(0)": 1.0}, "about": "It was relaxed from the lowest form that an earlier search, in our DFT code, had found from starts near the plain cut. One whose atoms have hopped to other sites could be lower.", "largest_move_as_the_opening_relaxed_A": 0.47}, "free_atom_moment_muB": {"r²SCAN+rVV10": 2.0, "HSE06+D3(BJ)": 2.0, "rev-vdW-DF2": 2.0, "RPBE+D3(0)": 2.0}, "outcome": "In r²SCAN+rVV10 the top lies 5.6 eV under the free atom, so the barrier and any rate are only those of moving between two bound sites, and not of getting free. The top isn't a saddle, but the lowest point nearby at which the states of 0 and 2 μB cross in r²SCAN+rVV10, so this path changes its total spin there, and no rate is given. Only those two were calculated there. Each functional's energy is the mean of the two, with the weights at which r²SCAN+rVV10's forces cancel, and the top's moments, gaps and charge are those of the state of 2 μB. A second search, with the state of 0 μB begun from the triplet's orbitals so that those two spins could be opposed, lowered the crossing by 0.02 eV on the quicker settings. That state is the one used, and needn't be a pure singlet. In r²SCAN+rVV10 the opening holds the atom 5.4 eV more tightly than the perfect sheet's face does, so getting away costs more than passing.", "energies": {"barrier_from_above_eV": {"r²SCAN+rVV10": 0.4, "HSE06+D3(BJ)": 0.42, "rev-vdW-DF2": 0.63, "RPBE+D3(0)": 0.69}, "binding_energy_eV": {"r²SCAN+rVV10": 6.01, "HSE06+D3(BJ)": 6.21, "rev-vdW-DF2": 6.03, "RPBE+D3(0)": 5.44}, "top_over_the_free_atom_eV": {"r²SCAN+rVV10": -5.61, "HSE06+D3(BJ)": -5.79, "rev-vdW-DF2": -5.4, "RPBE+D3(0)": -4.75}, "deepest_minimum_over_an_adatom_on_the_perfect_sheet_eV": {"r²SCAN+rVV10": -5.44, "HSE06+D3(BJ)": -5.68, "rev-vdW-DF2": -5.19, "RPBE+D3(0)": -4.83}, "top_over_an_adatom_on_the_perfect_sheet_eV": {"r²SCAN+rVV10": -5.04, "HSE06+D3(BJ)": -5.26, "rev-vdW-DF2": -4.56, "RPBE+D3(0)": -4.14}}, "agreement": {"barrier_from_above": "The 4 functionals span 0.29 eV (72% of r²SCAN+rVV10's value), and agree on the sign.", "binding_energy": "The 4 functionals span 0.77 eV (13% of r²SCAN+rVV10's value), and agree on the sign.", "top_over_the_free_atom": "The 4 functionals span 1.04 eV (19% of r²SCAN+rVV10's value), and agree on the sign.", "note": "At the top the sheet's bonds are 0.16 Å shorter in all than at the landing. By a fit across our cases, that alone raises RPBE+D3(0)'s value by about 0.1 eV, as the sheet isn't at its own lattice constant, so the spread here isn't that of the fully relaxed methods."}, "with_tighter_settings": {"about": "r²SCAN+rVV10's energies over the free guest and the empty sheet, in eV, repeated at 600 eV with a finer grid and most metals' harder datasets, both without the finer k-mesh.", "landing_from_above": {"usual": -6.017, "tighter": -6.027}, "landing_from_below": {"usual": -6.017, "tighter": -6.027}, "top_of_the_path": {"usual": -5.615, "tighter": -5.631}}, "landing_from_above": {"height_A": 0.61, "nearest_neighbours_A": {"C": [1.73, 1.76]}, "moment_in_the_guest's_paw_sphere_muB": 0.0, "guest_bader_charge_e": 0.43, "largest_move_of_a_sheet_atom_A": 0.55, "sheet_bonds_opened": ["C–C from 1.80 to 2.62 Å"], "cell_moment_muB": 0}, "top_of_the_path": {"height_A": 0.32, "nearest_neighbours_A": {"C": [1.72, 1.76]}, "moment_in_the_guest's_paw_sphere_muB": 0.13, "guest_bader_charge_e": 0.41, "largest_move_of_a_sheet_atom_A": 0.46, "sheet_bonds_opened": ["C–C from 1.80 to 2.63 Å"], "cell_moment_muB": {"r²SCAN+rVV10": 2.0, "HSE06+D3(BJ)": 2.0, "rev-vdW-DF2": 2.0, "RPBE+D3(0)": 2.0}, "energy_of_deforming_the_sheet_alone_eV": 1.32}, "path": {"about": "From above to below, in r²SCAN+rVV10 on the quicker settings and the coarser mesh. Energies count from the landing from above, and the images' include the smearing's entropy. Images are only roughly relaxed, on springs, and can lie a few per cent over a saddle. Of two humps in a hop that mirror each other only one was climbed. ", "steps": [{"minimum_eV": 0.0, "height_A": 0.61, "nearest_neighbours_A": {"C": [1.73, 1.76]}}, {"hop": "climbed", "top_eV": 0.39, "images_height_A": [0.61, 0.32, -0.36, -0.61], "images_eV": [0.0, 0.39, 0.2, 0.0], "images_cell_moment_muB": [0.0, 2.0, 0.0, 0.0], "its_top_is_a_crossing_of_the_states_of_muB": [0, 2]}, {"minimum_eV": 0.0, "height_A": -0.61, "nearest_neighbours_A": {"C": [1.73, 1.76]}}], "crosses_this_far_from_the_axis_A": 0.9}, "structures": {"about": "Cartesian positions in Å, from r²SCAN+rVV10, of the guest and then of 24 of the sheet's atoms about its way.", "cell": [[14.737, 0.0, 0.0], [-7.368, 12.762, 0.0], [0.0, 0.0, 14.0]], "empty": ["C -1.23 2.19 0.00", "C 0.00 1.60 0.00", "C -1.24 3.63 0.00", "C 2.44 -4.03 0.00", "C 1.39 -1.62 0.00", "C 2.46 -2.60 0.00", "C 2.37 -0.11 0.00", "C 3.69 -0.62 0.00", "C 1.23 2.19 0.00", "C 2.40 1.37 0.00", "C 0.00 4.33 0.00", "C 1.24 3.63 0.00", "C 3.74 -2.02 0.00", "C 4.91 0.11 0.00", "C 3.64 2.16 0.00", "C -3.69 -0.61 0.00", "C -3.74 -2.02 0.00", "C -2.46 -2.60 0.00", "C -2.38 -0.10 0.00", "C -2.40 1.37 0.00", "C 0.00 -3.87 0.00", "C 1.20 -4.69 0.00", "C -1.39 -1.64 0.00", "C 0.00 -2.22 0.00"], "landing_from_above": ["S 0.92 -0.26 0.71", "C -1.12 2.11 -0.01", "C 0.16 1.53 -0.01", "C -1.18 3.59 0.00", "C 2.40 -4.05 -0.02", "C 1.10 -1.92 0.14", "C 2.38 -2.61 0.08", "C 2.53 0.27 0.36", "C 3.68 -0.52 0.24", "C 1.31 2.30 0.04", "C 2.56 1.64 0.18", "C 0.01 4.36 -0.03", "C 1.27 3.71 -0.03", "C 3.64 -1.94 0.17", "C 4.93 0.17 0.14", "C 3.77 2.33 0.07", "C -3.69 -0.65 -0.02", "C -3.79 -2.05 -0.03", "C -2.54 -2.67 -0.04", "C -2.36 -0.17 -0.04", "C -2.32 1.31 -0.03", "C -0.08 -4.00 -0.08", "C 1.17 -4.74 -0.07", "C -1.45 -1.77 -0.02", "C -0.16 -2.51 -0.02"], "top_of_the_path": ["S 0.87 -0.28 0.40", "C -1.14 2.17 0.07", "C 0.14 1.61 0.15", "C -1.19 3.62 0.02", "C 2.42 -4.10 0.01", "C 1.15 -2.00 0.11", "C 2.39 -2.67 0.08", "C 2.48 0.27 0.21", "C 3.66 -0.53 0.15", "C 1.30 2.34 0.09", "C 2.54 1.65 0.12", "C 0.01 4.38 0.00", "C 1.26 3.74 0.00", "C 3.64 -1.95 0.12", "C 4.91 0.17 0.08", "C 3.75 2.33 0.04", "C -3.68 -0.63 -0.01", "C -3.77 -2.03 -0.04", "C -2.51 -2.67 -0.05", "C -2.39 -0.10 0.02", "C -2.34 1.36 0.03", "C -0.06 -4.05 -0.05", "C 1.19 -4.78 -0.03", "C -1.40 -1.84 -0.01", "C -0.12 -2.59 0.00"]}, "run_times": ["r²SCAN+rVV10 relaxations of the perfect sheet's unit in VASP, at eight lattice constants (2 atoms): 292 s on 8 vCPUs (AMD EPYC).", "r²SCAN+rVV10 relaxation in VASP, with any trials of other spin states, 4 runs (69 to 70 atoms): 2,864 to 12,118 s each on 16 vCPUs (AMD EPYC).", "a search for resting places and paths, by the learned potential PET-MAD-S 1.6 (70 atoms): 94 s on 8 vCPUs (Intel Xeon).", "r²SCAN+rVV10 relaxation of one image across its path, in VASP, 3 runs (70 atoms): 1,338 to 3,698 s each on 16 vCPUs (AMD EPYC, Intel Xeon).", "r²SCAN+rVV10 search for the lowest crossing of two spin states, in VASP, 2 runs (70 atoms): 5,460 to 5,992 s each on 16 vCPUs (Intel Xeon).", "single points in VASP, with any trials of other spin states, by r²SCAN+rVV10, rev-vdW-DF2, RPBE+D3(0), 4 runs (69 to 70 atoms): 4,843 to 15,149 s each on 16 vCPUs (AMD EPYC, Intel Xeon).", "single points in VASP, with any trials of other spin states, by r²SCAN+rVV10, HSE06+D3(BJ), 4 runs (69 to 70 atoms): 1,620 to 7,857 s each on 32 vCPUs (Intel Xeon).", "single points in VASP, with any trials of other spin states, by r²SCAN+rVV10, 5 runs (1 to 70 atoms): 379 to 1,875 s each on 32 vCPUs (AMD EPYC, Intel Xeon).", "single points in VASP, with any trials of other spin states, by r²SCAN+rVV10 (69 atoms): 4,025 s on 16 vCPUs (Intel Xeon).", "single points in VASP, with any trials of other spin states, by r²SCAN+rVV10, rev-vdW-DF2, RPBE+D3(0) (1 atoms): 603 s on 8 vCPUs (AMD EPYC).", "single points in VASP, with any trials of other spin states, by r²SCAN+rVV10, HSE06+D3(BJ) (1 atoms): 312 s on 8 vCPUs (AMD EPYC).", "single points in VASP, with any trials of other spin states, by r²SCAN+rVV10 (1 atoms): 139 s on 8 vCPUs (AMD EPYC)."]}